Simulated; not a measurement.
{"formula": "PbBiVO5", "space_group": "P-1", "property": "relaxed structure and formation energy", "method": {"name": "r²SCAN", "program": "dft", "known_error": "On oxides and halides in our tests, it missed measured formation enthalpies by 0.07 eV per atom and volumes by 1% on average. Its competing phases and elements may have used any of our builds. Put on one zero, their energies agreed within 0.13 meV per atom in nine of ten, but about one magnetic run in fifty ended in another state."}, "notes": ["A learned potential took the relaxation's first steps, and DFT finished it. No distortion of lower symmetry was looked for, except any that an order of spins or orbitals brings, so the crystal may be unstable against one.", "The values with spin–orbit coupling rest on a further run, with no atom moved. All the others leave it out. In our tests on four compounds of Pb, formation energies lay 0.12 eV per atom below measured enthalpies on average without the coupling, and 0.03 below with it.", "The hull is built from a list of measured and predicted phases of these elements, in the same method. Most of those were relaxed by a learned potential and then loosely by DFT, which in a few left the potential's cell as it was.", "In our tests the cohesive energies of 22 transition metals missed by 0.4 eV per atom on average, and a compound carries its elements' errors in proportion.", "Without spin–orbit coupling, which lowers free atoms of Tl, Pb, Bi and Po, the cohesive energy is too high.", "A label such as O1 counts that element's sites, in the structure's order.", "The formation energy is relative to fcc Pb, rhombohedral Bi, bcc V and O₂ molecules.", "With spin–orbit coupling a gap in r²SCAN is usually too narrow, so it needn't be nearer the real one than the gap without."], "values": {"formation_energy_eV_per_atom": -1.947, "energy_above_hull_meV_per_atom": 0, "cohesive_energy_eV_per_atom": 4.94, "band_gap_eV": 3.12, "gap_is_direct": false, "least_direct_gap_eV": 3.15, "density_g_per_cm3": 7.03, "volume_Å3_per_atom": 16.16, "magnetic_order": "none", "formation_energy_with_spin_orbit_eV_per_atom": -1.846, "band_gap_with_spin_orbit_eV": 2.99, "least_direct_gap_with_spin_orbit_eV": 3.04, "dimensions_of_bonding": 3, "is_polar": false, "nearest_neighbours_Å": {"V–O": 1.69, "Bi–O": 2.12, "Pb–O": 2.4}, "neighbours": {"Pb": "8 O at 2.40 to 2.92 Å", "Bi": "5 O at 2.12 to 2.38 Å", "V": "4 O at 1.69 to 1.73 Å [VO₄ tetrahedron, angles 106 to 114°]", "O1 and O4": "1 V at 1.71 to 1.73 Å, 1 Bi at 2.29 to 2.38 Å and 1 Pb at 2.54 to 2.73 Å", "O2": "1 V at 1.69 Å and 2 Pb at 2.57 and 2.73 Å", "O3": "2 Bi at 2.12 and 2.25 Å and 2 Pb at 2.40 and 2.79 Å", "O5": "1 V at 1.72 Å, 1 Bi at 2.35 Å (V–O–Bi 134°) and 2 Pb at 2.75 and 2.92 Å"}, "shortest_distances_of_other_pairs_Å": {"Pb–V": 3.38, "Bi–Bi": 3.47, "Bi–V": 3.58, "Pb–Bi": 3.73}, "lowest_mixture_of_other_formulas": [{"formula": "PbBi6V4O20", "space_group": "P-1", "share_of_atoms": 0.538, "formation_energy_eV_per_atom": -1.958, "structure_is_from": "the Materials Project"}, {"formula": "Pb4V2O9", "space_group": "Pnma", "share_of_atoms": 0.404, "formation_energy_eV_per_atom": -1.981}, {"formula": "Bi24V2O41", "space_group": "P222", "share_of_atoms": 0.058, "formation_energy_eV_per_atom": -1.446, "structure_is_from": "the Materials Project"}], "energy_above_that_mixture_meV_per_atom": -9}, "structure": {"cell": {"a": 5.877, "b": 7.129, "c": 7.181, "alpha": 105.46, "beta": 111.28, "gamma": 99.47}, "sites": [["Pb", "2i", 0.1669, 0.1127, 0.3206], ["Bi", "2i", 0.4087, 0.7442, 0.9654], ["V", "2i", 0.1766, 0.6543, 0.3661], ["O", "2i", 0.0423, 0.4007, 0.2025], ["O", "2i", 0.0551, 0.2327, 0.6383], ["O", "2i", 0.2588, -0.0057, 0.9587], ["O", "2i", 0.3652, 0.6764, 0.622], ["O", "2i", 0.3717, 0.792, 0.2889]], "relaxed_in": "r²SCAN", "before_relaxation": {"source": "a calculated one from the Materials Project", "space_group": "P-1", "cell": {"a": 5.708, "b": 7.173, "c": 7.214, "alpha": 106.86, "beta": 112.15, "gamma": 97.24}, "sites": [["Pb", "2i", 0.1818, 0.1147, 0.3135], ["Bi", "2i", 0.4195, 0.7449, 0.9696], ["V", "2i", 0.1554, 0.652, 0.3482], ["O", "2i", 0.0485, 0.396, 0.1912], ["O", "2i", 0.1072, 0.2526, 0.6864], ["O", "2i", 0.2587, 0.0015, 0.9808], ["O", "2i", 0.3365, 0.6916, 0.6165], ["O", "2i", 0.3634, 0.7927, 0.2841]]}}, "notes_on_the_results": {"notes": ["Through its 8 O, Pb shares edges with 3 Pb, 3 Bi and 2 V, and corners with 2 Bi and 2 V. Through its 5 O, Bi shares edges with 3 Pb and 1 Bi, and corners with 2 Pb and 3 V. Through its 4 O, V shares edges with 2 Pb, and corners with 2 Pb and 3 Bi.", "Without a learned potential's first steps, DFT ends in a similar structure, which isn't clearly lower.", "Another structure of this formula, one from the Materials Project in space group C2/m, lies 9 meV per atom above the crystal.", "No moments survive from a start with parallel spins.", "The band gap is indirect, from the zone-boundary point k = (0, 0.5, −0.5) to the zone-boundary point k = (0.5, 0.5, −0.5). The least direct gap lies at the zone-boundary point k = (0, 0.5, −0.5). Here k is in the reciprocal axes of the conventional cell.", "Without spin–orbit coupling, a wide gap in r²SCAN of an oxide of Bi is typically within about 10% of the measured edge of absorption."]}, "run_times": {"relaxation_and_ground_state": ["r²SCAN single point, 5 runs (16 atoms): from 8 s (36 k-points) to 34 s (180 k-points) on 4 vCPUs, summing to 87 s.", "r²SCAN relaxation, 3 runs (16 atoms, 36 k-points): from 16 s (8 steps) to 24 s (5 steps) on 4 vCPUs, summing to 64 s.", "r²SCAN single point with band energies, 2 runs (16 atoms, 36 k-points): 19 s (bands at 60 k-points) and 44 s (bands at 156 k-points) on 4 vCPUs (Intel Xeon).", "r²SCAN+SOC single point with band energies (16 atoms, 36 k-points, bands at 14 k-points): 19 s on 16 vCPUs (Intel Xeon).", "r²SCAN+SOC single point with band energies (16 atoms, 36 k-points, with a search for the band edges over many further k-points): 3 s on one H100 GPU.", "Together these used 19 vCPU-minutes and 3 s of an H100."]}}